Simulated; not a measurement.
{"formula": "Sn(SCN)F", "space_group": "Pnma", "property": "lattice thermal conductivity", "of": {"temperature_K": 600}, "method": {"name": "the phonons' Boltzmann equation with three-phonon, four-phonon and isotope scattering, and wave-like tunnelling between branches, on forces from r²SCAN+rVV10", "program": "The DFT code, phono3py 4.13 and FourPhonon 1.3, with our own scripts for the force constants", "known_error": "In our tests near 300 K, some in PBEsol, crystals that were too anharmonic for this method or had imaginary modes came out at 0.3 to 4 times the measured value."}, "notes": ["The crystal is taken as perfectly ordered, and any mixing of its elements on one kind of site, as in a solid solution, would usually lower the conductivity, and greatly if their masses differ widely.", "Wavevectors q are in the reciprocal axes of the conventional cell.", "The values leave out spin–orbit coupling.", "The remaining notes are on the crystal's structure and ground state.", "The gap in r²SCAN+rVV10 is typically 20 to 30% too narrow, by our tests."], "caution": "Some of these results are doubtful; see the notes after them.", "structure": {"cell": {"a": 7.601, "b": 4.292, "c": 11.903}, "sites": [["Sn", "4c", 0.1329, 0.25, 0.1013], ["C", "4c", 0.4314, 0.25, 0.8929], ["N", "4c", 0.3145, 0.25, 0.9575], ["S", "4c", 0.0862, 0.25, 0.7002], ["F", "4c", 0.4215, 0.25, 0.5272]], "relaxed_in": "r²SCAN+rVV10", "starting_structure": "a calculated one from the Materials Project"}, "values": {"conductivity_W_per_m_K": null}, "ground_state": {"method": "r²SCAN+rVV10", "program": "dft", "energy_above_hull_meV_per_atom": 246, "magnetic_order": "none"}, "notes_on_the_results": {"notes": ["The conductivity isn't settled, since at 600 K the calculated widths of its phonons are on average 75.9% of their frequencies, counting none as over 100%, and we trust this perturbation theory only up to 8%. Without four-phonon scattering, whose calculated rates are unsure once they are so high, the mean width would be 22.6%. The fitted force constants give no imaginary phonon.", "Much of the heat would pass by tunnelling between modes, which this method overestimates in a crystal of weakly bound layers, chains or molecules. The solution itself came to 1.08 W/(m K), as a mean over directions. That and the figures below may be far off, and count as no values. In our tests, crystals that were too anharmonic mostly came out at 0.4 to 0.9 times their measured conductivities, but CuI at 4 times. The force constants were fitted to the forces in 70 randomly displaced supercells, with Born charges found by perturbation theory with r²SCAN.", "By direction, the solution came to 1.58 W/(m K) along a, 0.42 along b and 1.24 along c. The lowest isn't settled, since much of it is tunnelling between modes, which this method overestimates across weakly bound layers or chains. The middle principal value, 1.24, may be too high, since 98% of it is tunnelling between modes, which this method overestimates across weakly bound chains or molecules.", "The heat capacity is 1.92 MJ/(m³ K). In displacements as large as classical thermal motion's, the cubic forces are 23% of the harmonic ones. The strongest bonds set that figure, which says little of a loosely held atom. Over all the modes, most of which carry little heat, the phonons' widths are on average 75.9% of their frequencies, and would be 22.6% without four-phonon scattering. Four-phonon collisions make 60% of the scattering of those that carry the heat.", "Half of the heat is carried by phonons below 50 cm⁻¹, and nine tenths below 302, in a spectrum that reaches 2170 and whose widest gap runs from 862 to 2108. Half is carried by free paths of over 0.21 nm, in modes that hold 5.1% of the heat capacity. Half is carried by phonons that are faster than 1.7 km/s, and half by those that live longer than 0.13 ps. These medians follow whichever modes still carry the heat, so more scattering can raise them.", "By frequency, in steps of 50 cm⁻¹ from zero, the shares of the heat are 49, 18, 3, 4, 7, 9 and 8%, with 3% above 350. By branch, counted from the lowest at each wavevector, the first 6 carry 14, 11, 11, 9, 6 and 6%, and the other 54 together 43%.", "These are the 8 modes with the largest shares of the heat on this mesh of 385 wavevectors, each with its number of equivalent wavevectors, its frequency, speed and lifetime, and their joint share: branch 1 at q = (0, 1/11, 1/5), ×4, 14 cm⁻¹, 1.7 km/s, 1.8 ps, 1.6%; branch 3 at q = (0, 1/11, 0), ×2, 26 cm⁻¹, 3.6 km/s, 0.50 ps, 1.4%; branch 3 at q = (0, 0, 1/5), ×2, 13 cm⁻¹, 2.3 km/s, 1.5 ps, 1.2%; branch 1 at q = (0, 1/11, 0), ×2, 8 cm⁻¹, 1.4 km/s, 2.8 ps, 1.1%; branch 1 at q = (1/7, 1/11, 1/5), ×8, 12 cm⁻¹, 1.3 km/s, 1.1 ps, 1.1%; branch 2 at q = (0, 1/11, 1/5), ×4, 16 cm⁻¹, 1.7 km/s, 1.1 ps, 1.1%; branch 2 at q = (1/7, 1/11, 0), ×4, 18 cm⁻¹, 1.8 km/s, 0.90 ps, 1.0%; branch 5 at q = (1/7, 0, 2/5), ×4, 33 cm⁻¹, 2.0 km/s, 0.97 ps, 0.9%. The modes nearest Γ also stand for the longer waves that the mesh misses, so their shares, and those of the lowest frequencies, depend on the mesh. The four-phonon rates are sampled at random, so the lifetime and share of a mode that is scattered mostly that way can be far off.", "It would be 14% higher without four-phonon scattering, the same with one isotope of each element, and the same by relaxation times, which treat every collision as resisting the flow. Tunnelling between modes gives 95% of it, or 1.0 W/(m K), which is left out of the shares of the heat above. In grains of 100 nm, whose walls scatter every phonon, it is 1.08 W/(m K), or 100% as much. Of the heat in those grains, tunnelling aside, half is carried below 51 cm⁻¹ and nine tenths below 302, and the lowest three branches carry 36%. Tunnelling isn't calculated again for the mean values without four-phonon scattering, with one isotope of each element and in grains, but is held at 1.0 W/(m K).", "By the fitted force constants, the lowest optical mode at Γ is 22 cm⁻¹, moving the atoms mostly along b, with 92% of its kinetic energy on Sn; and the lowest mode of the waves that double the cell, at q = (1/2, 0, 0), is 10 cm⁻¹, moving the atoms mostly along b, with 91% of its kinetic energy on Sn. Under 40 cm⁻¹ the fit can be off by tens of cm⁻¹, and can hide a weak instability.", "At 600 K its phonons are strongly damped. Heat then also shifts their frequencies, which is left out, and can change the value by a third or more. The widths and the four-phonon share may be too high, and the conductivity too low, since the crystal has stiff bonds, with phonons up to 2170 cm⁻¹, and where such bonds swing, as in a molecular ion, this method can overstate four-phonon scattering.", "In its harmonic spectrum, by frozen waves, a mode at Γ or on the zone's boundary is too soft, beside the calculation's noise, to be sure of its frequency or that it's real."]}, "run_times": {"this_property": ["Drawing of randomly displaced supercells: 2 s on 4 vCPUs (AMD EPYC).", "r²SCAN+rVV10 single point, 74 runs: from 7 s (60 atoms, 3 k-points) to 29 s (100 atoms, 6 k-points) on 16 vCPUs, summing to 18 min.", "r²SCAN DFPT permittivity and Born charges with their ground state (20 atoms, 30 k-points, further k-points of its own for the field's response): 18 s on 16 vCPUs (AMD EPYC).", "phono3py and FourPhonon, phonon Boltzmann transport with three-phonon scattering and randomly sampled four-phonon processes, after a fit of force constants to given forces (20 atoms, 385 three-phonon q-points): 3.8 min on 16 vCPUs (Intel Xeon).", "Together these used 5.9 vCPU-hours."]}}